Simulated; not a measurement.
{"film": "amorphous In–Zn oxide (In:Zn = 2:1)", "defect": "one added H", "method": "Plane-wave PAW DFT in VASP 6.6.1, with the potentials In_d, Ga_d_GW, Zn, O and H, at 450 eV, in a periodic amorphous cell of about 72 metal atoms, made self-consistent at the one k-point (¼, ¼, ¼). Each run begins with a rough one in PBEsol, which in a charged cell gives a BRMIX warning, as it starts from neutral atoms. Every run is a single point at a structure that r²SCAN relaxed in our DFT code, in a cell that a learned potential had quenched. A defect's structure is a minimum from a search about one site. It needn't be the lowest there, nor its charge the stable one. The cell has one defect for about 100 O, and a uniform background cancels any charge. Its O are matched to the perfect film's by the least movement, which also names any vacant site, and a distance from the defect is from the nearest of that site and its H. r²SCAN and LAK are meta-GGAs, and HSE06 is a screened hybrid. A shift is a core electron's binding energy, as XPS sees it, less its element's mean in the perfect cell. An initial-state shift has no hole, and is that of the depth of r²SCAN's 1s level, for the metals too. A shift with the hole comes from the cost in total energy of taking an electron from one atom's O 1s, In 3d, Ga 2p or Zn 2p shell and out of the cell, while the valence electrons relax, without spin, and the atoms and the other core electrons are held. That cost less the 1s level's depth is set against its mean over eight O, or two atoms of that metal, drawn at random from the perfect cell, and the difference is added to the initial-state shift. A defect's cell is aligned with the perfect one on the levels of the half of the atoms that lie furthest from the defect. The atoms described are any hydroxyl's O, the nearest metal to any H on metal and, where electrons are trapped, the nearby metal or pair of metals whose spheres gain most s electrons in r²SCAN. Beside an H, those must also match the metals that hold the electrons in our DFT code. If that leaves no O or no metal, the most changed one is added, which is that within 4 Å whose 1s level the defect moves most, up or down. In, Ga and Zn count as bonded to O within 2.65, 2.35 and 2.5 Å, and to H within 2.45, 2.2 and 2.25, and H to O within 1.3.", "film's_making": "The film is modelled by 8 cubic, periodic and stoichiometric cells of 168 atoms, with no surface and no hydrogen of their own. A learned potential cooled each from a melt, at 30 K/ps from 1,900 to 700 K, at no pressure. Most compositions were cooled more slowly, but those like this one then tend to crystallise. r²SCAN relaxed the cells to zero pressure, though a cube keeps a shear stress of about 1 GPa, and aged them: it put a vacancy (neutral, and +2) or a proton at each O, or a hydride beside each metal atom, relaxed, undid that and relaxed again, and kept any form that was over 0.04 eV lower with no O–O or metal–metal bond. A wider search can still find lower ones. A sputtered or ALD film isn't made so, and its structure may differ.", "known_errors": "An initial-state shift can have the wrong sign beside a defect: in our first 450 or so defects, r²SCAN's hole added 0.4 to 1.0 eV at a hydroxyl, and took 0.3 to 1.0 eV from a metal with trapped electrons, 0.2 ± 0.1 from a hydride's metal and 0.1 ± 0.2 from an O beside a vacancy. Beside a charged defect that was alone, with no free carriers, the shifts would be roughly 0.2 eV higher for each positive charge and lower for each negative one, which can be 100% of them, and that isn't added. The few drawn atoms leave the zero of the shifts with a hole unsure by about 0.04 eV, or 8% of a shift of 0.5 eV. In five defects' cells, a cutoff of 600 eV or four k-points moved r²SCAN's shifts by at most 0.01 eV, or 2% of their mean size. Between gases, such shifts were within about 5% of those of PySCF with all electrons, though each metal had only two or three gases. No larger cell was tried, and no second code has repeated a film.", "lab_check": "Against hydroxyls' measured O 1s shifts in eight crystalline hydroxides and oxyhydroxides, r²SCAN's were 14% (0.16 eV) off on average, mostly too small, which passes our bar of 25%. LAK's and HSE06's were 12% off. In amorphous InGaZnO₄, ZnGa₂O₄ and ZnAl₂O₄, seven separations of O 1s from a metal's line, less the same in that metal's own oxide, were 92% (0.23 eV) off in r²SCAN, which misses that bar, though the sources themselves scatter by 0.1 to 0.3 eV. The shifts of metal–metal bonds in GaSe and InSe had the right sign and were 33% too small, but are too few for a test. No shift at a vacancy or a hydride was checked.", "series": "XPS shifts: added H atoms in amorphous In–Zn oxide (In:Zn = 2:1)", "cell": {"name": "cell 8, site 105", "atoms_with_no_defect": "In48 Zn24 O96", "side_Å": 13.08, "film's_density_g/cm³": 6.48}, "charge": "−1", "hydrogen_is": "a hydroxyl", "atoms_within_4_Å_of_the_defect_or_described_below,_by_their_numbers_in_this_cell,_xyz_in_Å": "H 168: 0.00 0.00 0.00; O 78: -0.85 -0.22 -0.43; O 90: 1.84 0.58 -0.33; O 127: -0.60 1.91 1.34; Zn 64: 1.08 2.16 0.44; In 20: -0.09 -1.57 -1.93; Zn 60: -2.17 1.23 0.39; O 125: 1.65 -2.13 -0.77; In 10: -2.17 -1.75 0.66; O 161: -0.40 -2.29 1.95; Zn 53: 2.93 -0.77 0.46; In 28: 1.84 1.09 -2.34; O 105: -1.03 -3.01 -0.54; O 73: 1.14 2.98 -1.37; O 141: -3.09 -0.11 1.60; O 133: -1.53 -0.40 -3.29; O 155: 1.54 -0.85 -3.20; In 42: 1.05 -3.44 0.72; O 137: 2.43 -2.05 1.91; Zn 52: -0.94 1.64 3.23; In 37: 0.94 -1.56 3.33; Zn 55: -0.59 3.05 -2.26; O 91: -3.55 1.21 -0.95; In 36: -4.62 -0.50 -4.86; Zn 57: -3.29 -0.08 -2.41", "about_this_form": ["In r²SCAN this form's highest filled level lies over the conduction edge or within 0.3 eV of it, so in a larger cell the band may take its electrons.", "Its H is bonded as at charge +1, and metals nearby trap the two further electrons. Except in Ga-rich films with no In, such forms nearly always lie over their site's form at +1 in HSE06, even with the Fermi level at the conduction edge."], "atoms": [{"line": "O 1s of atom 78", "is": "a hydroxyl's O", "neighbours_(and_how_many_O_each_metal_has)": "Zn at 2.12 Å (4 O), In at 2.17 Å (6 O), In at 2.30 Å (6 O); H at 0.979 Å", "from_the_defect_Å": 0.98, "in_the_perfect_film": "Zn at 2.00 Å (4 O), In at 2.07 Å (6 O), In at 2.15 Å (6 O), Zn at 2.16 Å (5 O)", "moved_from_there_Å": 0.4, "initial-state_shift_in_r²SCAN_eV": 0.64, "of_which_the_change_from_the_perfect_film_eV": 1.47, "shift_with_the_hole_eV": {"r²SCAN": 1.34, "LAK": 1.47, "HSE06": 1.35}}, {"line": "In 3d of atom 36", "is": "a metal with a share of the trapped electrons", "neighbours": "O at 2.15, 2.17, 2.35 and 2.47 Å; nearest metal Zn at 2.82 Å", "from_the_defect_Å": 6.72, "in_the_perfect_film": "O at 2.09, 2.09, 2.09, 2.22 and 2.25 Å; nearest metal In at 3.25 Å", "moved_from_there_Å": 0.25, "s_electrons_gained_in_r²SCAN": 0.19, "initial-state_shift_in_r²SCAN_eV": 0.17, "of_which_the_change_from_the_perfect_film_eV": -0.04, "shift_with_the_hole_eV": {"r²SCAN": -0.68, "LAK": -0.71, "HSE06": -0.82}}, {"line": "Zn 2p of atom 57", "is": "a metal with a share of the trapped electrons", "neighbours": "O at 1.96, 1.99 and 2.08 Å; nearest metal In at 2.82 Å", "from_the_defect_Å": 4.08, "in_the_perfect_film": "O at 1.96, 1.97, 2.09, 2.16 and 2.33 Å; nearest metal Zn at 2.87 Å", "moved_from_there_Å": 0.64, "s_electrons_gained_in_r²SCAN": 0.05, "initial-state_shift_in_r²SCAN_eV": 0.59, "of_which_the_change_from_the_perfect_film_eV": 0.77, "shift_with_the_hole_eV": {"r²SCAN": -0.09, "LAK": -0.17, "HSE06": -0.15}}], "other_atoms_within_4_Å": {"columns": "the atom (and its neighbours), its distance from the defect in Å, its initial-state shift in r²SCAN, and the change in that from the perfect film, in eV", "rows": ["O 90 (InZn2) 1.96 -0.47 0.28", "O 127 (Zn4) 2.41 -0.01 0.10", "Zn 64 (4 O) 2.46 -0.38 0.17", "In 20 (6 O) 2.49 -0.30 0.14", "Zn 60 (4 O) 2.52 -0.05 0.42", "O 125 (In3Zn) 2.81 -0.60 0.01", "In 10 (6 O) 2.87 -0.22 0.54", "O 161 (In4) 3.03 0.31 0.33", "Zn 53 (5 O) 3.06 -0.26 0.23", "In 28 (5 O) 3.17 0.16 0.04", "O 105 (In4) 3.22 -0.53 0.35", "O 73 (InZn3) 3.47 0.13 0.22", "O 141 (In2Zn2, was In2Zn) 3.48 -0.41 0.30", "O 133 (In3Zn) 3.65 0.15 0.55", "O 155 (In3Zn) 3.65 0.09 0.01", "In 42 (6 O) 3.66 0.20 0.25", "O 137 (In2Zn2) 3.71 0.06 0.14", "Zn 52 (4 O) 3.74 0.06 0.10", "In 37 (5 O) 3.79 0.09 0.13", "Zn 55 (4 O) 3.85 0.47 0.06", "O 91 (InZn3) 3.87 -0.23 0.21"]}, "initial-state_shifts_in_r²SCAN_of_the_cell's_95_O_other_than_a_hydroxyl's": {"mean_change_from_the_perfect_film_of_the_11_within_4_Å_eV": 0.23, "greatest_eV": {"here": 0.62, "at_the_same_sites_in_the_perfect_film": 0.82}, "number_over_+0.8_eV": {"here": 0, "at_the_same_sites_in_the_perfect_film": 1}}, "rough_addition_to_the_shifts_beside_the_defect_if_it_were_alone,_with_no_background_or_free_carriers,_as_a_point_charge_in_the_film's_calculated_static_permittivity_eV": -0.19, "mean_seconds_for_one_hole_on_16_vCPUs,_with_the_last_two_starting_from_r²SCAN's_orbitals": {"the start in PBEsol": 225, "r²SCAN": 467, "LAK": 486, "HSE06": 2149}, "run_times": ["r²SCAN ground state, with core levels and field gradients, in VASP, 2 runs (168 to 169 atoms): 753 to 809 s each on 16 vCPUs (AMD EPYC).", "single points with a core hole in r²SCAN, then LAK, then HSE06, in VASP, 3 runs (169 atoms): 3,130 to 3,513 s each on 16 vCPUs (AMD EPYC, Intel Xeon).", "LAK ground state, with core levels and field gradients, in VASP (169 atoms): 1,081 s on 16 vCPUs (AMD EPYC).", "HSE06 ground state, with core levels and field gradients, in VASP (169 atoms): 2,928 s on 16 vCPUs (AMD EPYC)."]}